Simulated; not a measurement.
{"formula": "CoS", "space_group": "P4/m", "property": "orbital make-up of the electronic states", "method": {"name": "r²SCAN, with Löwdin's projections of the states", "program": "our DFT code", "known_error": "In our tests on 61 crystals, our DFT code and VASP agreed within 0.05 eV on a centre and 1 point on a share nine times in ten, but another choice of orbitals often changes a share by 10 to 60% of itself, and typically moves a centre by 0.1 eV, or by 0.3 for an early metal's d and 0.7 for a metal's p."}, "notes": ["Our DFT code projects the states on free atoms' orbitals, made orthogonal by Löwdin's method, and our own script averages over energy, so counts and shares are approximate.", "A shell's centre is the mean energy of the middle 80% of its filled states, over all its element's atoms, and its marks are the means around their 10% and 90% points. Its count includes its share of the bonds, so a formally empty shell has one too.", "Energies are from the valence-band top, and states are counted down to −12 eV, or −17 for S 3p. A shell may have gaps between its marks, so its centre is a mean and needn't be a level. Weight in a distant band can pull a mark far out, and the centre too.", "The shares of the highest filled and the lowest empty state are means over any states that are degenerate with them. Those within 0.3 eV can differ, since a flatter band nearby can outweigh that state.", "The rest of the states lies in shells that aren't named, such as most elements' outer s, or in no orbital, as between the atoms. Most metals' empty p shells aren't projected on, so their neighbours' counts and shares take in part of that weight.", "The remaining notes are on the crystal's structure and ground state.", "r²SCAN's large moments can open a gap in a chalcogenide or pnictide of Fe, Co or Ni that is really a metal, as FeSe is, though a real gap may also be over twice as wide.", "r²SCAN can choose the wrong magnetic order, or give one to a crystal that really has none."], "caution": "The crystal's structure or ground state is in some doubt; see the notes after the results.", "values": {"filled_shells": {"Co 3d": {"electrons_per_atom": 7.5, "centre_eV": -2.53, "lower_mark_eV": -4.9, "upper_mark_eV": -0.6}, "S 3p": {"electrons_per_atom": 4.8, "centre_eV": -3.96, "lower_mark_eV": -5.8, "upper_mark_eV": -1.1}}, "shares_within_0.3_eV_of_the_valence_band_top_percent": {"Co 3d": 71, "S 3p": 25, "the rest": 4}, "shares_within_0.3_eV_of_the_conduction_band_bottom_percent": {"Co 3d": 80, "S 3p": 13, "the rest": 7}, "shares_of_the_highest_filled_state_percent": {"Co 3d": 64, "S 3p": 34, "the rest": 2}, "shares_of_the_lowest_empty_state_percent": {"Co 3d": 80, "S 3p": 12, "the rest": 8}}, "structure": {"cell": {"a": 9.886, "c": 3.701}, "sites": [["Co", "4j", 0.0714, 0.3827, 0], ["Co", "4k", 0.1174, 0.714, 0.5], ["S", "4j", 0.1619, 0.59, 0], ["S", "4k", 0.1106, 0.2594, 0.5]], "relaxed_in": "r²SCAN", "starting_structure": "a calculated one from the Alexandria database"}, "ground_state": {"method": "r²SCAN", "program": "our DFT code", "energy_above_hull_meV_per_atom": 147, "magnetic_order": "antiferromagnetic"}, "notes_on_the_results": {"notes": ["The remaining notes are on the crystal's structure and ground state.", "The crystal lies 147 meV per atom above another structure of this formula, one from our own calculations in space group F-43m.", "Another structure of this formula, one from the Materials Project in space group P6_3/mmc, lies 8 meV per atom below the crystal.", "In its magnetic order, a distortion shifts atoms by up to 0.04 Å, which is averaged out in the structure that is given."]}, "run_times": {"this_property": ["Our DFT code, r²SCAN single point with density of states (32 atoms, 5×5×5 k-mesh, 9×9×9 k-mesh for the density of states, spin-polarised): 13 min on 16 vCPUs (Intel Xeon)."]}}